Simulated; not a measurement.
{"material": "amorphous Ge₀.₉Zr₀.₁O₂ on 4H-SiC", "family": "amorphous insulators on GaN and silicon carbide", "design": {"channel": "4H-SiC", "host": "Ge", "guest": "Zr", "share": 0.1, "nitrogen": 0}, "what": "one periodic stack of amorphous Ge₀.₉Zr₀.₁O₂ and 4H-SiC(0001), with two interfaces", "formula": "Zr3C120Ge32H24O82Si120", "method": "Quenched from the melt with the learned potential PET-MAD, and partly relaxed in r²SCAN with the channel's inner planes held. The barriers use this stack's line-up, HSE06 edges for the channel, and dielectric-dependent PBE0 edges for the vibrating glass. The channel is two mirrored halves, whose backs are capped with hydrogen and face each other across a gap.", "check_against_measurements": {"summary": "Barriers for holes were compared with 18 photoemission values from three groups, mostly of simple oxides on GaN. A change of insulator within one group's values was 0.63 eV off, against 1.03 eV for predicting no change, but among the metal oxides alone it was hardly better than predicting no change. Barriers for electrons failed the same check (1.6 eV off, no better than no change), and oxynitrides, the interface's own dipole and the other properties are unchecked.", "properties": {"barrier for holes": {"bar": "missed, with an error in a change of 0.63 eV, where 0.5 was allowed and predicting no change gives 1.03", "least_change_taken_as_resolved": "0.65 eV"}}, "failed": {"barrier for electrons": "an error in a change of 1.63 eV, against a bar of 0.50 and 1.60 for predicting no change"}}, "known_limit": "Against 12 measured cases on GaN and SiC, ten of this method's conduction edges were within about 0.8 eV, as often high as low. MgO's was about 3 eV too low, and that of an oxide of Al and Ti 1.5 eV too high. So a change in the barrier for electrons between insulators was no better than predicting none.", "caveats": ["By our own rule, a cell is partly crystallised if its cations' strongest Bragg peak is over half a perfect crystal's. Glassy ones have 0.15 to 0.4 of it, and some lie between.", "The hybrid's gaps of these glasses can miss those of real films by about 2 eV either way. Silica's is 9.9 eV against a measured 8.9 (Afanas'ev and Stesmans, 2000), and MgO's barriers on GaN are 2.3 eV for holes and 0.1 for electrons, against a measured 1.2 and 2.8 (Supardan and colleagues, 2019)."], "quench_ps": 13.8, "partly_crystallised": false, "strongest_bragg_peak_of_the_cations": 0.243, "barriers_ev": {"electrons": 0.071, "holes": 3.317}, "r2scan_gap_at_one_k_point_ev": 0.931, "largest_force_left_ev_angstrom": 0.119, "structure_from_learned_potential": {"lattice_angstrom": [[9.228, 5.328, 0.0], [-9.228, 5.328, 0.0], [0.0, 0.0, 47.425]], "sites_fractional": [["Si", 0.9999, 0.5017, 0.5774], ["Si", 0.1665, 0.8343, 0.5774], ["Si", 0.0, 0.0065, 0.5788], ["Si", 0.1711, 0.3395, 0.5779], ["Si", 0.3303, 0.6694, 0.5783], ["Si", 0.3309, 0.1661, 0.578], ["Si", 0.504, 0.5069, 0.5793], ["Si", 0.6669, 0.8355, 0.577], ["Si", 0.4998, 0.001, 0.5778], ["Si", 0.6661, 0.3333, 0.5804], ["Si", 0.8315, 0.672, 0.5781], ["Si", 0.8325, 0.1664, 0.5768], ["C", 0.1656, 0.6678, 0.5635], ["C", 0.3334, 0.0013, 0.5644], ["C", 0.1665, 0.1701, 0.5647], ["C", 0.3366, 0.5051, 0.5652], ["C", 0.4991, 0.8338, 0.5647], ["C", 0.5004, 0.336, 0.5663], ["C", 0.666, 0.6694, 0.5638], ["C", 0.8332, 0.0009, 0.564], ["C", 0.6668, 0.1693, 0.5649], ["C", 0.8313, 0.5015, 0.5658], ["C", 0.0007, 0.8388, 0.5654], ["C", 0.0008, 0.3346, 0.5648], ["Si", 0.1666, 0.6668, 0.5245], ["Si", 0.3333, 0.0001, 0.5249], ["Si", 0.1665, 0.1671, 0.525], ["Si", 0.3343, 0.5011, 0.5252], ["Si", 0.4995, 0.833, 0.5249], ["Si", 0.5004, 0.3341, 0.5257], ["Si", 0.6662, 0.6668, 0.5246], ["Si", 0.8334, 0.9998, 0.5246], ["Si", 0.6665, 0.1675, 0.5251], ["Si", 0.8325, 0.5, 0.5255], ["Si", 0.0001, 0.8345, 0.5253], ["Si", 0.0003, 0.3336, 0.5249], ["C", 0.1667, 0.5, 0.5116], ["C", 0.3333, 0.8333, 0.5116], ["C", 0.1667, 1.0, 0.5116], ["C", 0.3333, 0.3333, 0.5116], ["C", 0.5, 0.6667, 0.5116], ["C", 0.5, 0.1667, 0.5116], ["C", 0.6667, 0.5, 0.5116], ["C", 0.8333, 0.8333, 0.5116], ["C", 0.6667, 1.0, 0.5116], ["C", 0.8333, 0.3333, 0.5116], ["C", 0.0, 0.6667, 0.5116], ["C", 0.0, 0.1667, 0.5116], ["Si", 0.1667, 0.5, 0.4717], ["Si", 0.3333, 0.8333, 0.4717], ["Si", 0.1667, 1.0, 0.4717], ["Si", 0.3333, 0.3333, 0.4717], ["Si", 0.5, 0.6667, 0.4717], ["Si", 0.5, 0.1667, 0.4717], ["Si", 0.6667, 0.5, 0.4717], ["Si", 0.8333, 0.8333, 0.4717], ["Si", 0.6667, 1.0, 0.4717], ["Si", 0.8333, 0.3333, 0.4717], ["Si", 0.0, 0.6667, 0.4717], ["Si", 0.0, 0.1667, 0.4717], ["C", 0.1667, 0.6667, 0.4584], ["C", 0.3333, 0.0, 0.4584], ["C", 0.1667, 0.1667, 0.4584], ["C", 0.3333, 0.5, 0.4584], ["C", 0.5, 0.8333, 0.4584], ["C", 0.5, 0.3333, 0.4584], ["C", 0.6667, 0.6667, 0.4584], ["C", 0.8333, 0.0, 0.4584], ["C", 0.6667, 0.1667, 0.4584], ["C", 0.8333, 0.5, 0.4584], ["C", 0.0, 0.8333, 0.4584], ["C", 0.0, 0.3333, 0.4584], ["Si", 0.1667, 0.6667, 0.4186], ["Si", 0.3333, 0.0, 0.4186], ["Si", 0.1667, 0.1667, 0.4186], ["Si", 0.3333, 0.5, 0.4186], ["Si", 0.5, 0.8333, 0.4186], ["Si", 0.5, 0.3333, 0.4186], ["Si", 0.6667, 0.6667, 0.4186], ["Si", 0.8333, 0.0, 0.4186], ["Si", 0.6667, 0.1667, 0.4186], ["Si", 0.8333, 0.5, 0.4186], ["Si", 0.0, 0.8333, 0.4186], ["Si", 0.0, 0.3333, 0.4186], ["C", 1.0, 0.5, 0.4054], ["C", 0.1667, 0.8333, 0.4054], ["C", 0.0, 0.0, 0.4054], ["C", 0.1667, 0.3333, 0.4054], ["C", 0.3333, 0.6667, 0.4054], ["C", 0.3333, 0.1667, 0.4054], ["C", 0.5, 0.5, 0.4054], ["C", 0.6667, 0.8333, 0.4054], ["C", 0.5, 1.0, 0.4054], ["C", 0.6667, 0.3333, 0.4054], ["C", 0.8333, 0.6667, 0.4054], ["C", 0.8333, 0.1667, 0.4054], ["Si", 1.0, 0.5, 0.3655], ["Si", 0.1667, 0.8333, 0.3655], ["Si", 0.0, 0.0, 0.3655], ["Si", 0.1667, 0.3333, 0.3655], ["Si", 0.3333, 0.6667, 0.3655], ["Si", 0.3333, 0.1667, 0.3655], ["Si", 0.5, 0.5, 0.3655], ["Si", 0.6667, 0.8333, 0.3655], ["Si", 0.5, 1.0, 0.3655], ["Si", 0.6667, 0.3333, 0.3655], ["Si", 0.8333, 0.6667, 0.3655], ["Si", 0.8333, 0.1667, 0.3655], ["C", 0.1667, 0.6667, 0.3522], ["C", 0.3333, 0.0, 0.3522], ["C", 0.1667, 0.1667, 0.3522], ["C", 0.3333, 0.5, 0.3522], ["C", 0.5, 0.8333, 0.3522], ["C", 0.5, 0.3333, 0.3522], ["C", 0.6667, 0.6667, 0.3522], ["C", 0.8333, 0.0, 0.3522], ["C", 0.6667, 0.1667, 0.3522], ["C", 0.8333, 0.5, 0.3522], ["C", 0.0, 0.8333, 0.3522], ["C", 0.0, 0.3333, 0.3522], ["H", 0.1667, 0.6667, 0.3296], ["H", 0.3333, 0.0, 0.3296], ["H", 0.1667, 0.1667, 0.3296], ["H", 0.3333, 0.5, 0.3296], ["H", 0.5, 0.8333, 0.3296], ["H", 0.5, 0.3333, 0.3296], ["H", 0.6667, 0.6667, 0.3296], ["H", 0.8333, 0.0, 0.3296], ["H", 0.6667, 0.1667, 0.3296], ["H", 0.8333, 0.5, 0.3296], ["H", 0.0, 0.8333, 0.3296], ["H", 0.0, 0.3333, 0.3296], ["Si", 0.0013, 0.5031, 0.0019], ["Si", 0.1678, 0.8352, 0.002], ["Si", 0.9983, 0.9958, 0.9987], ["Si", 0.1689, 0.3355, 0.0011], ["Si", 0.3324, 0.666, 0.0022], ["Si", 0.3352, 0.1661, 0.0001], ["Si", 0.5033, 0.5036, 0.0007], ["Si", 0.6575, 0.8323, 0.9977], ["Si", 0.4987, 0.9982, 0.9991], ["Si", 0.665, 0.3377, 0.9996], ["Si", 0.8349, 0.6703, 0.0015], ["Si", 0.8381, 0.1739, 0.9974], ["C", 0.1676, 0.6681, 0.0147], ["C", 0.3359, 0.0015, 0.0137], ["C", 0.1656, 0.1653, 0.012], ["C", 0.3357, 0.5011, 0.0141], ["C", 0.4975, 0.8337, 0.0137], ["C", 0.4993, 0.3349, 0.0137], ["C", 0.6676, 0.6715, 0.0131], ["C", 0.831, 0.001, 0.0103], ["C", 0.6676, 0.169, 0.0111], ["C", 0.8329, 0.5012, 0.0135], ["C", 0.0007, 0.835, 0.0147], ["C", 0.0009, 0.3347, 0.0137], ["Si", 0.1669, 0.667, 0.0539], ["Si", 0.3342, 0.0004, 0.0532], ["Si", 0.1662, 0.166, 0.0526], ["Si", 0.3339, 0.5001, 0.0535], ["Si", 0.4999, 0.8336, 0.0532], ["Si", 0.4999, 0.3335, 0.0532], ["Si", 0.6668, 0.6682, 0.0529], ["Si", 0.8327, 0.0001, 0.0517], ["Si", 0.667, 0.1671, 0.0521], ["Si", 0.833, 0.4999, 0.0533], ["Si", 0.9999, 0.8339, 0.0536], ["Si", 0.9995, 0.3328, 0.0532], ["C", 0.1667, 0.5, 0.0663], ["C", 0.3333, 0.8333, 0.0663], ["C", 0.1667, 1.0, 0.0663], ["C", 0.3333, 0.3333, 0.0663], ["C", 0.5, 0.6667, 0.0663], ["C", 0.5, 0.1667, 0.0663], ["C", 0.6667, 0.5, 0.0663], ["C", 0.8333, 0.8333, 0.0663], ["C", 0.6667, 1.0, 0.0663], ["C", 0.8333, 0.3333, 0.0663], ["C", 0.0, 0.6667, 0.0663], ["C", 0.0, 0.1667, 0.0663], ["Si", 0.1667, 0.5, 0.1062], ["Si", 0.3333, 0.8333, 0.1062], ["Si", 0.1667, 1.0, 0.1062], ["Si", 0.3333, 0.3333, 0.1062], ["Si", 0.5, 0.6667, 0.1062], ["Si", 0.5, 0.1667, 0.1062], ["Si", 0.6667, 0.5, 0.1062], ["Si", 0.8333, 0.8333, 0.1062], ["Si", 0.6667, 1.0, 0.1062], ["Si", 0.8333, 0.3333, 0.1062], ["Si", 0.0, 0.6667, 0.1062], ["Si", 0.0, 0.1667, 0.1062], ["C", 0.1667, 0.6667, 0.1195], ["C", 0.3333, 0.0, 0.1195], ["C", 0.1667, 0.1667, 0.1195], ["C", 0.3333, 0.5, 0.1195], ["C", 0.5, 0.8333, 0.1195], ["C", 0.5, 0.3333, 0.1195], ["C", 0.6667, 0.6667, 0.1195], ["C", 0.8333, 0.0, 0.1195], ["C", 0.6667, 0.1667, 0.1195], ["C", 0.8333, 0.5, 0.1195], ["C", 0.0, 0.8333, 0.1195], ["C", 0.0, 0.3333, 0.1195], ["Si", 0.1667, 0.6667, 0.1593], ["Si", 0.3333, 0.0, 0.1593], ["Si", 0.1667, 0.1667, 0.1593], ["Si", 0.3333, 0.5, 0.1593], ["Si", 0.5, 0.8333, 0.1593], ["Si", 0.5, 0.3333, 0.1593], ["Si", 0.6667, 0.6667, 0.1593], ["Si", 0.8333, 0.0, 0.1593], ["Si", 0.6667, 0.1667, 0.1593], ["Si", 0.8333, 0.5, 0.1593], ["Si", 0.0, 0.8333, 0.1593], ["Si", 0.0, 0.3333, 0.1593], ["C", 1.0, 0.5, 0.1724], ["C", 0.1667, 0.8333, 0.1724], ["C", 0.0, 0.0, 0.1724], ["C", 0.1667, 0.3333, 0.1724], ["C", 0.3333, 0.6667, 0.1724], ["C", 0.3333, 0.1667, 0.1724], ["C", 0.5, 0.5, 0.1724], ["C", 0.6667, 0.8333, 0.1724], ["C", 0.5, 1.0, 0.1724], ["C", 0.6667, 0.3333, 0.1724], ["C", 0.8333, 0.6667, 0.1724], ["C", 0.8333, 0.1667, 0.1724], ["Si", 1.0, 0.5, 0.2124], ["Si", 0.1667, 0.8333, 0.2124], ["Si", 0.0, 0.0, 0.2124], ["Si", 0.1667, 0.3333, 0.2124], ["Si", 0.3333, 0.6667, 0.2124], ["Si", 0.3333, 0.1667, 0.2124], ["Si", 0.5, 0.5, 0.2124], ["Si", 0.6667, 0.8333, 0.2124], ["Si", 0.5, 1.0, 0.2124], ["Si", 0.6667, 0.3333, 0.2124], ["Si", 0.8333, 0.6667, 0.2124], ["Si", 0.8333, 0.1667, 0.2124], ["C", 0.1667, 0.6667, 0.2257], ["C", 0.3333, 0.0, 0.2257], ["C", 0.1667, 0.1667, 0.2257], ["C", 0.3333, 0.5, 0.2257], ["C", 0.5, 0.8333, 0.2257], ["C", 0.5, 0.3333, 0.2257], ["C", 0.6667, 0.6667, 0.2257], ["C", 0.8333, 0.0, 0.2257], ["C", 0.6667, 0.1667, 0.2257], ["C", 0.8333, 0.5, 0.2257], ["C", 0.0, 0.8333, 0.2257], ["C", 0.0, 0.3333, 0.2257], ["H", 0.1667, 0.6667, 0.2482], ["H", 0.3333, 0.0, 0.2482], ["H", 0.1667, 0.1667, 0.2482], ["H", 0.3333, 0.5, 0.2482], ["H", 0.5, 0.8333, 0.2482], ["H", 0.5, 0.3333, 0.2482], ["H", 0.6667, 0.6667, 0.2482], ["H", 0.8333, 0.0, 0.2482], ["H", 0.6667, 0.1667, 0.2482], ["H", 0.8333, 0.5, 0.2482], ["H", 0.0, 0.8333, 0.2482], ["H", 0.0, 0.3333, 0.2482], ["O", 0.1845, 0.3512, 0.612], ["O", 0.4627, 0.16, 0.6611], ["O", 0.5403, 0.1156, 0.8044], ["Ge", 0.3807, 0.4199, 0.7759], ["O", 0.8334, 0.0878, 0.8133], ["Ge", 0.1768, 0.4911, 0.8074], ["O", 0.7579, 0.6766, 0.6625], ["O", 0.1757, 0.355, 0.9667], ["Ge", 0.6032, 0.4524, 0.9438], ["O", 0.767, 0.2299, 0.7676], ["O", 0.0247, 0.7586, 0.9184], ["O", 0.0529, 0.1075, 0.7666], ["Ge", 0.0038, 0.8182, 0.9506], ["O", 0.8544, 0.1933, 0.9629], ["Ge", 0.3013, 0.1342, 0.6479], ["O", 0.0174, 0.5104, 0.9674], ["Ge", 0.5516, 0.1454, 0.8788], ["O", 0.4539, 0.0797, 0.9112], ["Ge", 0.9083, 0.7526, 0.7281], ["O", 0.264, 0.5193, 0.6688], ["Ge", 0.5562, 0.8568, 0.732], ["O", 0.1016, 0.9824, 0.8183], ["O", 0.7813, 0.9163, 0.8624], ["O", 0.5204, 0.5299, 0.614], ["O", 0.1632, 0.8204, 0.6116], ["O", 0.3237, 0.6545, 0.9666], ["O", 0.2708, 0.8321, 0.8126], ["Ge", 0.1322, 0.2046, 0.7349], ["O", 0.5363, 0.8656, 0.8297], ["O", 0.6661, 0.3295, 0.6148], ["O", 0.4567, 0.3415, 0.9212], ["O", 0.5034, 0.501, 0.6943], ["O", 0.8439, 0.6772, 0.967], ["Ge", 0.1649, 0.5028, 0.952], ["Ge", 0.2014, 0.3634, 0.6486], ["Ge", 0.949, 0.5194, 0.839], ["O", 0.0731, 0.7767, 0.7186], ["O", 0.5123, 0.9393, 0.7596], ["O", 0.5164, 0.5149, 0.9662], ["Ge", 0.8543, 0.2471, 0.7993], ["O", 0.2968, 0.2844, 0.6609], ["Zr", 0.5654, 0.9312, 0.6457], ["O", 0.6416, 0.7849, 0.752], ["O", 0.168, 0.9763, 0.6629], ["O", 0.3864, 0.8544, 0.6648], ["Ge", 0.7009, 0.7047, 0.7757], ["Ge", 0.7199, 0.9146, 0.8276], ["O", 0.5005, 0.2048, 0.7485], ["Ge", 0.1183, 0.8321, 0.8275], ["O", 0.0805, 0.4206, 0.9205], ["Ge", 0.1536, 0.6656, 0.6278], ["O", 0.7325, 0.5479, 0.9176], ["O", 0.1014, 0.6542, 0.662], ["Ge", 0.5775, 0.1222, 0.7677], ["Ge", 0.4435, 0.9589, 0.8244], ["O", 0.8175, 0.6854, 0.6116], ["O", 0.5506, 0.7264, 0.6566], ["Ge", 0.6703, 0.6827, 0.6314], ["O", 0.2413, 0.9913, 0.7681], ["O", 0.9054, 0.1284, 0.9077], ["Ge", 0.642, 0.2617, 0.6498], ["Zr", 0.2078, 0.8401, 0.6843], ["O", 0.3454, 0.1619, 0.9662], ["Zr", 0.2222, 0.8683, 0.9007], ["O", 0.6978, 0.1395, 0.6579], ["Ge", 0.9073, 0.2649, 0.9284], ["O", 0.2363, 0.1404, 0.7187], ["O", 0.3119, 0.2632, 0.7972], ["O", 0.02, 0.2507, 0.6572], ["O", 0.6188, 0.8201, 0.9639], ["O", 0.8187, 0.9793, 0.6619], ["O", 0.2669, 0.3829, 0.7465], ["O", 0.6701, 0.8365, 0.6124], ["O", 0.6135, 0.9029, 0.9123], ["O", 0.3329, 0.7823, 0.9209], ["Ge", 0.3593, 0.1607, 0.9298], ["O", 0.7164, 0.4028, 0.6741], ["O", 0.66, 0.3541, 0.9653], ["O", 0.364, 0.9581, 0.7141], ["O", 0.3182, 0.1541, 0.6116], ["O", 0.8976, 0.8984, 0.7138], ["O", 0.1281, 0.5367, 0.8383], ["O", 0.5032, 0.9948, 0.6115], ["O", 0.1963, 0.0347, 0.9159], ["O", 0.4206, 0.7091, 0.7132], ["O", 0.7629, 0.5838, 0.7191], ["O", 0.7263, 0.7751, 0.8102], ["O", 0.5686, 0.5164, 0.7766], ["O", 0.4099, 0.0206, 0.8572], ["Ge", 0.7487, 0.0096, 0.889], ["Ge", 0.9206, 0.1049, 0.6349], ["O", 0.8277, 0.1545, 0.6112], ["O", 0.8745, 0.7456, 0.7651], ["O", 0.491, 0.9832, 0.9646], ["O", 0.6946, 0.1177, 0.8704], ["O", 0.0123, 0.5083, 0.6117], ["Ge", 0.1753, 0.0847, 0.7875], ["Ge", 0.496, 0.8533, 0.9414], ["Ge", 0.3297, 0.0651, 0.7353], ["O", 0.9922, 0.1883, 0.7133], ["O", 0.998, 0.972, 0.9642], ["O", 0.9189, 0.5314, 0.8744], ["O", 0.6154, 0.3295, 0.8741], ["O", 0.9667, 0.6627, 0.8184], ["O", 0.8275, 0.3522, 0.8246], ["Ge", 0.8555, 0.0196, 0.6989], ["O", 0.0397, 0.3557, 0.7888], ["O", 0.1329, 0.8171, 0.8634], ["O", 0.9989, 0.0258, 0.6136], ["O", 0.1598, 0.8344, 0.9679], ["Ge", 0.7676, 0.4376, 0.8955], ["Ge", 0.4373, 0.6149, 0.6838], ["Ge", 0.6798, 0.534, 0.6864], ["O", 0.7775, 0.3081, 0.9169], ["O", 0.314, 0.6722, 0.613], ["O", 0.6828, 0.9876, 0.7091], ["O", 0.3481, 0.5434, 0.798]]}, "structure_after_r2scan": {"lattice_angstrom": [[9.228, 5.328, 0.0], [-9.228, 5.328, 0.0], [0.0, 0.0, 47.425]], "sites_fractional": [["Si", 0.9997, 0.4991, 0.577], ["Si", 0.1655, 0.8319, 0.5771], ["Si", 0.9997, 0.0053, 0.5786], ["Si", 0.1714, 0.3373, 0.578], ["Si", 0.3309, 0.6679, 0.5778], ["Si", 0.3299, 0.1631, 0.5781], ["Si", 0.5036, 0.5033, 0.579], ["Si", 0.667, 0.8327, 0.5766], ["Si", 0.4984, 0.9993, 0.5771], ["Si", 0.6658, 0.3299, 0.58], ["Si", 0.8324, 0.6702, 0.5777], ["Si", 0.8306, 0.1628, 0.5766], ["C", 0.1655, 0.6659, 0.5634], ["C", 0.332, 0.9992, 0.5643], ["C", 0.1668, 0.1685, 0.5648], ["C", 0.3365, 0.5033, 0.5652], ["C", 0.4995, 0.8325, 0.5646], ["C", 0.4995, 0.3327, 0.5665], ["C", 0.6659, 0.6668, 0.5637], ["C", 0.8327, 0.9986, 0.5639], ["C", 0.6661, 0.1669, 0.5646], ["C", 0.8313, 0.4994, 0.5658], ["C", 0.0007, 0.8374, 0.5653], ["C", 0.0001, 0.3315, 0.565], ["Si", 0.1666, 0.6665, 0.5244], ["Si", 0.3329, 0.9998, 0.5248], ["Si", 0.1665, 0.1668, 0.525], ["Si", 0.3343, 0.5008, 0.5251], ["Si", 0.4997, 0.8327, 0.5248], ["Si", 0.5001, 0.3334, 0.5257], ["Si", 0.6661, 0.6664, 0.5245], ["Si", 0.8334, 0.9994, 0.5245], ["Si", 0.6665, 0.1671, 0.5249], ["Si", 0.8324, 0.4995, 0.5254], ["Si", 0.0002, 0.8346, 0.5252], ["Si", 0.0002, 0.3329, 0.525], ["C", 0.1667, 0.5, 0.5116], ["C", 0.3333, 0.8333, 0.5116], ["C", 0.1667, 1.0, 0.5116], ["C", 0.3333, 0.3333, 0.5116], ["C", 0.5, 0.6667, 0.5116], ["C", 0.5, 0.1667, 0.5116], ["C", 0.6667, 0.5, 0.5116], ["C", 0.8333, 0.8333, 0.5116], ["C", 0.6667, 1.0, 0.5116], ["C", 0.8333, 0.3333, 0.5116], ["C", 0.0, 0.6667, 0.5116], ["C", 0.0, 0.1667, 0.5116], ["Si", 0.1667, 0.5, 0.4717], ["Si", 0.3333, 0.8333, 0.4717], ["Si", 0.1667, 1.0, 0.4717], ["Si", 0.3333, 0.3333, 0.4717], ["Si", 0.5, 0.6667, 0.4717], ["Si", 0.5, 0.1667, 0.4717], ["Si", 0.6667, 0.5, 0.4717], ["Si", 0.8333, 0.8333, 0.4717], ["Si", 0.6667, 1.0, 0.4717], ["Si", 0.8333, 0.3333, 0.4717], ["Si", 0.0, 0.6667, 0.4717], ["Si", 0.0, 0.1667, 0.4717], ["C", 0.1667, 0.6667, 0.4584], ["C", 0.3333, 0.0, 0.4584], ["C", 0.1667, 0.1667, 0.4584], ["C", 0.3333, 0.5, 0.4584], ["C", 0.5, 0.8333, 0.4584], ["C", 0.5, 0.3333, 0.4584], ["C", 0.6667, 0.6667, 0.4584], ["C", 0.8333, 0.0, 0.4584], ["C", 0.6667, 0.1667, 0.4584], ["C", 0.8333, 0.5, 0.4584], ["C", 0.0, 0.8333, 0.4584], ["C", 0.0, 0.3333, 0.4584], ["Si", 0.1667, 0.6667, 0.4186], ["Si", 0.3333, 0.0, 0.4186], ["Si", 0.1667, 0.1667, 0.4186], ["Si", 0.3333, 0.5, 0.4186], ["Si", 0.5, 0.8333, 0.4186], ["Si", 0.5, 0.3333, 0.4186], ["Si", 0.6667, 0.6667, 0.4186], ["Si", 0.8333, 0.0, 0.4186], ["Si", 0.6667, 0.1667, 0.4186], ["Si", 0.8333, 0.5, 0.4186], ["Si", 0.0, 0.8333, 0.4186], ["Si", 0.0, 0.3333, 0.4186], ["C", 1.0, 0.5, 0.4054], ["C", 0.1667, 0.8333, 0.4054], ["C", 0.0, 0.0, 0.4054], ["C", 0.1667, 0.3333, 0.4054], ["C", 0.3333, 0.6667, 0.4054], ["C", 0.3333, 0.1667, 0.4054], ["C", 0.5, 0.5, 0.4054], ["C", 0.6667, 0.8333, 0.4054], ["C", 0.5, 1.0, 0.4054], ["C", 0.6667, 0.3333, 0.4054], ["C", 0.8333, 0.6667, 0.4054], ["C", 0.8333, 0.1667, 0.4054], ["Si", 1.0, 0.5, 0.3655], ["Si", 0.1667, 0.8333, 0.3655], ["Si", 0.0, 0.0, 0.3655], ["Si", 0.1667, 0.3333, 0.3655], ["Si", 0.3333, 0.6667, 0.3655], ["Si", 0.3333, 0.1667, 0.3655], ["Si", 0.5, 0.5, 0.3655], ["Si", 0.6667, 0.8333, 0.3655], ["Si", 0.5, 1.0, 0.3655], ["Si", 0.6667, 0.3333, 0.3655], ["Si", 0.8333, 0.6667, 0.3655], ["Si", 0.8333, 0.1667, 0.3655], ["C", 0.1667, 0.6667, 0.3522], ["C", 0.3333, 0.0, 0.3522], ["C", 0.1667, 0.1667, 0.3522], ["C", 0.3333, 0.5, 0.3522], ["C", 0.5, 0.8333, 0.3522], ["C", 0.5, 0.3333, 0.3522], ["C", 0.6667, 0.6667, 0.3522], ["C", 0.8333, 0.0, 0.3522], ["C", 0.6667, 0.1667, 0.3522], ["C", 0.8333, 0.5, 0.3522], ["C", 0.0, 0.8333, 0.3522], ["C", 0.0, 0.3333, 0.3522], ["H", 0.1667, 0.6667, 0.3296], ["H", 0.3333, 0.0, 0.3296], ["H", 0.1667, 0.1667, 0.3296], ["H", 0.3333, 0.5, 0.3296], ["H", 0.5, 0.8333, 0.3296], ["H", 0.5, 0.3333, 0.3296], ["H", 0.6667, 0.6667, 0.3296], ["H", 0.8333, 0.0, 0.3296], ["H", 0.6667, 0.1667, 0.3296], ["H", 0.8333, 0.5, 0.3296], ["H", 0.0, 0.8333, 0.3296], ["H", 0.0, 0.3333, 0.3296], ["Si", 0.0003, 0.5006, 0.0015], ["Si", 0.1663, 0.8326, 0.0016], ["Si", 0.9969, 0.9937, 0.9987], ["Si", 0.1679, 0.3333, 0.0009], ["Si", 0.3317, 0.663, 0.0022], ["Si", 0.3339, 0.1635, 0.9999], ["Si", 0.5026, 0.5005, 0.0003], ["Si", 0.6568, 0.8294, 0.998], ["Si", 0.4966, 0.9946, 0.9991], ["Si", 0.6643, 0.3337, 0.9997], ["Si", 0.8328, 0.6669, 0.0015], ["Si", 0.8368, 0.1698, 0.998], ["C", 0.1669, 0.6661, 0.0143], ["C", 0.3342, 0.9989, 0.0134], ["C", 0.1648, 0.1633, 0.0118], ["C", 0.3353, 0.4985, 0.0138], ["C", 0.4965, 0.8311, 0.0138], ["C", 0.4984, 0.332, 0.0134], ["C", 0.6663, 0.6684, 0.0131], ["C", 0.8302, 0.9981, 0.0106], ["C", 0.6662, 0.1654, 0.011], ["C", 0.832, 0.4985, 0.0133], ["C", 0.9994, 0.8323, 0.0144], ["C", 1.0, 0.3326, 0.0136], ["Si", 0.1668, 0.6668, 0.0537], ["Si", 0.3339, 0.9999, 0.0531], ["Si", 0.166, 0.1657, 0.0526], ["Si", 0.3341, 0.4997, 0.0535], ["Si", 0.4994, 0.833, 0.0533], ["Si", 0.4996, 0.333, 0.0531], ["Si", 0.6666, 0.6676, 0.053], ["Si", 0.8325, 0.9994, 0.052], ["Si", 0.6666, 0.1663, 0.0522], ["Si", 0.833, 0.4995, 0.0532], ["Si", 0.9997, 0.8334, 0.0535], ["Si", 0.9995, 0.3327, 0.0532], ["C", 0.1667, 0.5, 0.0663], ["C", 0.3333, 0.8333, 0.0663], ["C", 0.1667, 1.0, 0.0663], ["C", 0.3333, 0.3333, 0.0663], ["C", 0.5, 0.6667, 0.0663], ["C", 0.5, 0.1667, 0.0663], ["C", 0.6667, 0.5, 0.0663], ["C", 0.8333, 0.8333, 0.0663], ["C", 0.6667, 1.0, 0.0663], ["C", 0.8333, 0.3333, 0.0663], ["C", 0.0, 0.6667, 0.0663], ["C", 0.0, 0.1667, 0.0663], ["Si", 0.1667, 0.5, 0.1062], ["Si", 0.3333, 0.8333, 0.1062], ["Si", 0.1667, 1.0, 0.1062], ["Si", 0.3333, 0.3333, 0.1062], ["Si", 0.5, 0.6667, 0.1062], ["Si", 0.5, 0.1667, 0.1062], ["Si", 0.6667, 0.5, 0.1062], ["Si", 0.8333, 0.8333, 0.1062], ["Si", 0.6667, 1.0, 0.1062], ["Si", 0.8333, 0.3333, 0.1062], ["Si", 0.0, 0.6667, 0.1062], ["Si", 0.0, 0.1667, 0.1062], ["C", 0.1667, 0.6667, 0.1195], ["C", 0.3333, 0.0, 0.1195], ["C", 0.1667, 0.1667, 0.1195], ["C", 0.3333, 0.5, 0.1195], ["C", 0.5, 0.8333, 0.1195], ["C", 0.5, 0.3333, 0.1195], ["C", 0.6667, 0.6667, 0.1195], ["C", 0.8333, 0.0, 0.1195], ["C", 0.6667, 0.1667, 0.1195], ["C", 0.8333, 0.5, 0.1195], ["C", 0.0, 0.8333, 0.1195], ["C", 0.0, 0.3333, 0.1195], ["Si", 0.1667, 0.6667, 0.1593], ["Si", 0.3333, 0.0, 0.1593], ["Si", 0.1667, 0.1667, 0.1593], ["Si", 0.3333, 0.5, 0.1593], ["Si", 0.5, 0.8333, 0.1593], ["Si", 0.5, 0.3333, 0.1593], ["Si", 0.6667, 0.6667, 0.1593], ["Si", 0.8333, 0.0, 0.1593], ["Si", 0.6667, 0.1667, 0.1593], ["Si", 0.8333, 0.5, 0.1593], ["Si", 0.0, 0.8333, 0.1593], ["Si", 0.0, 0.3333, 0.1593], ["C", 1.0, 0.5, 0.1724], ["C", 0.1667, 0.8333, 0.1724], ["C", 0.0, 0.0, 0.1724], ["C", 0.1667, 0.3333, 0.1724], ["C", 0.3333, 0.6667, 0.1724], ["C", 0.3333, 0.1667, 0.1724], ["C", 0.5, 0.5, 0.1724], ["C", 0.6667, 0.8333, 0.1724], ["C", 0.5, 1.0, 0.1724], ["C", 0.6667, 0.3333, 0.1724], ["C", 0.8333, 0.6667, 0.1724], ["C", 0.8333, 0.1667, 0.1724], ["Si", 1.0, 0.5, 0.2124], ["Si", 0.1667, 0.8333, 0.2124], ["Si", 0.0, 0.0, 0.2124], ["Si", 0.1667, 0.3333, 0.2124], ["Si", 0.3333, 0.6667, 0.2124], ["Si", 0.3333, 0.1667, 0.2124], ["Si", 0.5, 0.5, 0.2124], ["Si", 0.6667, 0.8333, 0.2124], ["Si", 0.5, 1.0, 0.2124], ["Si", 0.6667, 0.3333, 0.2124], ["Si", 0.8333, 0.6667, 0.2124], ["Si", 0.8333, 0.1667, 0.2124], ["C", 0.1667, 0.6667, 0.2257], ["C", 0.3333, 0.0, 0.2257], ["C", 0.1667, 0.1667, 0.2257], ["C", 0.3333, 0.5, 0.2257], ["C", 0.5, 0.8333, 0.2257], ["C", 0.5, 0.3333, 0.2257], ["C", 0.6667, 0.6667, 0.2257], ["C", 0.8333, 0.0, 0.2257], ["C", 0.6667, 0.1667, 0.2257], ["C", 0.8333, 0.5, 0.2257], ["C", 0.0, 0.8333, 0.2257], ["C", 0.0, 0.3333, 0.2257], ["H", 0.1667, 0.6667, 0.2482], ["H", 0.3333, 0.0, 0.2482], ["H", 0.1667, 0.1667, 0.2482], ["H", 0.3333, 0.5, 0.2482], ["H", 0.5, 0.8333, 0.2482], ["H", 0.5, 0.3333, 0.2482], ["H", 0.6667, 0.6667, 0.2482], ["H", 0.8333, 0.0, 0.2482], ["H", 0.6667, 0.1667, 0.2482], ["H", 0.8333, 0.5, 0.2482], ["H", 0.0, 0.8333, 0.2482], ["H", 0.0, 0.3333, 0.2482], ["O", 0.1925, 0.3517, 0.612], ["O", 0.4636, 0.1721, 0.6617], ["O", 0.5528, 0.0827, 0.8057], ["Ge", 0.3872, 0.3883, 0.7785], ["O", 0.8365, 0.0497, 0.817], ["Ge", 0.1828, 0.4521, 0.8123], ["O", 0.7575, 0.6602, 0.6623], ["O", 0.1745, 0.3525, 0.9664], ["Ge", 0.603, 0.4433, 0.944], ["O", 0.7812, 0.193, 0.7703], ["O", 0.0152, 0.7581, 0.918], ["O", 0.062, 0.0783, 0.7659], ["Ge", 0.9982, 0.8148, 0.9508], ["O", 0.8519, 0.1835, 0.9634], ["Ge", 0.2948, 0.1194, 0.648], ["O", 0.0167, 0.508, 0.9668], ["Ge", 0.5509, 0.1225, 0.8793], ["O", 0.4487, 0.0621, 0.9113], ["Ge", 0.9074, 0.7248, 0.7288], ["O", 0.2681, 0.507, 0.6687], ["Ge", 0.5667, 0.828, 0.733], ["O", 0.0987, 0.9456, 0.8174], ["O", 0.7721, 0.8805, 0.866], ["O", 0.5229, 0.523, 0.6138], ["O", 0.1609, 0.8157, 0.6114], ["O", 0.3244, 0.6495, 0.9663], ["O", 0.2747, 0.8033, 0.8135], ["Ge", 0.148, 0.1819, 0.7351], ["O", 0.533, 0.8294, 0.8315], ["O", 0.6668, 0.3205, 0.6146], ["O", 0.4612, 0.3299, 0.9206], ["O", 0.5012, 0.4724, 0.6906], ["O", 0.8395, 0.6723, 0.9667], ["Ge", 0.1621, 0.4982, 0.9514], ["Ge", 0.1893, 0.35, 0.6486], ["Ge", 0.9522, 0.4888, 0.8409], ["O", 0.0715, 0.7456, 0.7202], ["O", 0.5206, 0.9079, 0.7606], ["O", 0.5161, 0.5086, 0.9655], ["Ge", 0.8594, 0.2096, 0.803], ["O", 0.2498, 0.2412, 0.6626], ["Zr", 0.5495, 0.9083, 0.6426], ["O", 0.6184, 0.7259, 0.7536], ["O", 0.1736, 0.9561, 0.6633], ["O", 0.3778, 0.8366, 0.6637], ["Ge", 0.7013, 0.6708, 0.7777], ["Ge", 0.7162, 0.8769, 0.8308], ["O", 0.5199, 0.1769, 0.7496], ["Ge", 0.1198, 0.8, 0.8277], ["O", 0.0742, 0.4069, 0.9204], ["Ge", 0.1536, 0.6621, 0.6272], ["O", 0.7323, 0.5324, 0.9172], ["O", 0.0986, 0.6404, 0.6615], ["Ge", 0.5914, 0.0903, 0.7691], ["Ge", 0.4466, 0.9289, 0.8259], ["O", 0.8218, 0.6853, 0.6114], ["O", 0.5545, 0.7159, 0.6564], ["Ge", 0.6732, 0.6746, 0.631], ["O", 0.2558, 0.9671, 0.7687], ["O", 0.898, 0.1057, 0.9093], ["Ge", 0.6398, 0.2455, 0.6488], ["Zr", 0.2052, 0.8184, 0.6852], ["O", 0.3417, 0.157, 0.9658], ["Zr", 0.2148, 0.8546, 0.9014], ["O", 0.6795, 0.1105, 0.6574], ["Ge", 0.9045, 0.2481, 0.929], ["O", 0.2581, 0.123, 0.7197], ["O", 0.316, 0.2287, 0.7987], ["O", 0.0039, 0.2582, 0.655], ["O", 0.6172, 0.8149, 0.9642], ["O", 0.835, 0.9718, 0.663], ["O", 0.2791, 0.3584, 0.7485], ["O", 0.6688, 0.8291, 0.6122], ["O", 0.5939, 0.8781, 0.9124], ["O", 0.3206, 0.7649, 0.9215], ["Ge", 0.3587, 0.1502, 0.9297], ["O", 0.7286, 0.3872, 0.6731], ["O", 0.6597, 0.3456, 0.9652], ["O", 0.3705, 0.9304, 0.7146], ["O", 0.3162, 0.1478, 0.612], ["O", 0.9067, 0.8768, 0.7149], ["O", 0.1311, 0.5053, 0.8418], ["O", 0.4966, 0.9931, 0.611], ["O", 0.197, 0.0297, 0.9146], ["O", 0.433, 0.693, 0.7119], ["O", 0.757, 0.5626, 0.7186], ["O", 0.7278, 0.7432, 0.8122], ["O", 0.5748, 0.4813, 0.7802], ["O", 0.4108, 0.9994, 0.8571], ["Ge", 0.7408, 0.9821, 0.8912], ["Ge", 0.9134, 0.0998, 0.6351], ["O", 0.8169, 0.1427, 0.611], ["O", 0.8737, 0.7175, 0.7659], ["O", 0.4837, 0.9734, 0.9645], ["O", 0.6895, 0.0877, 0.8708], ["O", 0.0146, 0.5052, 0.6112], ["Ge", 0.1801, 0.0527, 0.7876], ["Ge", 0.4846, 0.8366, 0.9428], ["Ge", 0.3469, 0.0424, 0.7362], ["O", 0.0139, 0.1695, 0.7125], ["O", 0.9938, 0.9689, 0.964], ["O", 0.9163, 0.5107, 0.8754], ["O", 0.6155, 0.3062, 0.8734], ["O", 0.9734, 0.6276, 0.8185], ["O", 0.8324, 0.3194, 0.8271], ["Ge", 0.869, 0.0009, 0.6997], ["O", 0.0481, 0.3127, 0.7941], ["O", 0.1327, 0.7911, 0.8638], ["O", 0.9975, 0.0272, 0.6135], ["O", 0.1552, 0.8301, 0.9672], ["Ge", 0.7619, 0.4163, 0.8959], ["Ge", 0.4429, 0.5955, 0.6826], ["Ge", 0.6828, 0.5127, 0.6849], ["O", 0.7702, 0.2836, 0.9165], ["O", 0.3185, 0.6754, 0.6129], ["O", 0.7033, 0.9708, 0.7138], ["O", 0.3525, 0.5086, 0.8013]]}, "definitions": "The barrier for holes is the channel's valence edge less the insulator's, and that for electrons is the insulator's conduction edge less the channel's. By our own rule, the glass's valence edge passes over one filled level for every 20 anions, which in oxides usually puts it 0.2 to 0.7 eV under the highest, and with nitrogen can put it further. Its conduction edge passes over up to as many empty levels that are spread over fewer than ten atoms.", "run_times": ["r²SCAN and HSE06 on the channel's crystal (8 atoms): 8 s on 16 vCPUs (Intel Xeon).", "melt, quench and vibrations of the glass with PET-MAD, 6 runs (114 atoms): 2,086 to 2,244 s each on 4 vCPUs (AMD EPYC).", "r²SCAN relaxation of the glass in the DFT code, 6 runs (114 atoms): 181 to 609 s each on 16 vCPUs (AMD EPYC, Intel Xeon).", "levels of the glass in the DFT code, once with HSE06 and twice with dielectric-dependent PBE0, 6 runs (114 atoms): 412 to 1,887 s each on 16 vCPUs (AMD EPYC, Intel Xeon).", "melt and quench of the insulator on the channel with PET-MAD, 10 runs (285 atoms): 617 to 4,055 s each on 16 vCPUs (AMD EPYC, Intel Xeon).", "r²SCAN relaxation of the stack in the DFT code, 10 runs (381 atoms): 232 to 608 s each on 16 vCPUs (Intel Xeon)."]}